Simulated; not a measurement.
{"formula": "ScTi5In6", "space_group": "Immm", "property": "Bader charges", "method": {"name": "r²SCAN, with Bader's analysis of the density", "program": "our DFT code", "known_error": "In our tests on over 100 crystals, our DFT code's and VASP's mean charges of an element differed by 0.01 e in the median, and by about 0.3 e at most, in perchlorates, where our DFT code's match a calculation with all the electrons."}, "notes": ["A Bader charge is not an oxidation state: in a salt it's usually smaller, and in an alloy it also counts how the atoms share the space.", "Our own script averages the atoms' charges, and gives any maximum of the density on a bond between two like atoms of a non-metal or metalloid to those atoms.", "Electrons between the atoms, as in an electride, count as an atom's unless the density has a maximum there.", "The remaining notes are on the crystal's structure and ground state.", "r²SCAN can give a metal moments that are too large, or that the real one lacks, and can choose the wrong order."], "caution": "The crystal's structure or ground state is in some doubt; see the notes after the results.", "values": {"mean_charges_e": {"Sc": 1.29, "Ti": 0.86, "In": -0.93}, "mean_basin_volumes_Å3": {"Sc": 12.6, "Ti": 14.3, "In": 25.5}}, "structure": {"cell": {"a": 4.262, "b": 8.687, "c": 12.806}, "sites": [["Sc", "2a", 0, 0, 0], ["Ti", "2d", 0.5, 0, 0.5], ["Ti", "4i", 0, 0, 0.3328], ["Ti", "4j", 0.5, 0, 0.1711], ["In", "4h", 0, 0.2454, 0.5], ["In", "8l", 0, 0.252, 0.1671]], "relaxed_in": "r²SCAN", "starting_structure": "a calculated one from the Alexandria database"}, "ground_state": {"method": "r²SCAN", "program": "our DFT code", "energy_above_hull_meV_per_atom": 0, "magnetic_order": "antiferromagnetic", "kind_of_order_is_decided_in_this_method": false}, "notes_on_the_results": {"notes": ["The remaining notes are on the crystal's structure and ground state.", "The magnetic order is undecided, since the lowest states are too close to rank with confidence."]}, "run_times": {"this_property": ["Our DFT code, r²SCAN single point with Bader charges (24 atoms, 200 k-points, spin-polarised): 8.7 min on 16 vCPUs (AMD EPYC)."]}}